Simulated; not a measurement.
{"formula": "Ag2HgSiS4", "space_group": "Pmn2_1", "property": "point defect", "of": {"defect": "Hg vacancy"}, "method": {"name": "HSE06 supercell at one k-point, with the atoms held where r²SCAN left them after a search in PBEsol, and corrected for its size", "program": "VASP 6.6.1, with our DFT code for the band gap and the permittivities, and pydefect 0.10.1 for the correction"}, "notes": ["Charges from +2 to −2 were calculated, in a supercell of 48 atoms whose images lie 9.7 Å apart. There, at one mean-value k-point, away from Γ, VASP relaxed 26 defect structures with PBEsol, and then, with r²SCAN, the best at each charge that the defect held. A relaxation stops, often at its first step in the second functional, once it is predicted to gain under 4 meV more in the first or 8 meV in the second, and that gain is counted. One that runs out of steps may have up to 50 meV left. The size correction (after Kumagai and Oba) uses a static permittivity of 9.7 to 16.7 by axis.", "VASP then ran HSE06 on four of the defect's structures and on the perfect cell, with the atoms held. Those are the states that were stable in r²SCAN or might become so, and the hybrid hasn't tested any other charge. The valence-band top is the perfect cell's highest level, moved by r²SCAN's step from its k-point to the true top, and the gap of 1.7 eV is HSE06's by our DFT code. These values leave out spin–orbit coupling, which hardly changes the ground state's gap.", "Only the nearest neighbours are listed, so longer bonds may be left out.", "The remaining notes are on the crystal's structure and ground state.", "r²SCAN puts Cu's and Ag's filled d levels too high, so such a compound's gap is typically 0.6 to 1.1 eV too narrow, and can close."], "caution": "Some of these results are doubtful; see the notes after them.", "structure": {"cell": {"a": 7.665, "b": 7.04, "c": 6.636}, "sites": [["Ag", "4b", 0.2412, 0.1707, 0], ["Hg", "2a", 0, 0.3673, 0.4858], ["Si", "2a", 0, 0.6756, 0.9825], ["S", "2a", 0, 0.3913, 0.8726], ["S", "2a", 0, 0.6852, 0.3037], ["S", "4b", 0.2252, 0.827, 0.8778]], "relaxed_in": "r²SCAN", "starting_structure": "a guess, made by putting other elements into another crystal's structure, and relaxing or resizing it with learned potentials"}, "values": {"host_band_gap_eV": 1.65, "stable_charges": null, "transition_levels": [{"charges": "+2/+1", "above_valence_band_eV": null, "below_conduction_band_eV": null}, {"charges": "+1/0", "above_valence_band_eV": null, "below_conduction_band_eV": null}, {"charges": "0/-2", "above_valence_band_eV": null, "below_conduction_band_eV": null}]}, "ground_state": {"method": "r²SCAN", "program": "our DFT code", "energy_above_hull_meV_per_atom": 0, "magnetic_order": "none"}, "notes_on_the_results": {"notes": ["The study in r²SCAN has these doubts. A separate search, for the crystal's doping limits, found this defect lower, with a formation energy at the valence-band top of 1.68 eV at a charge of −1. So which charges are stable isn't settled, nor is any level or energy that this undercuts. With the Fermi level at the conduction-band bottom, Ag on Hg's site and a distant vacancy of Ag together cost 0.7 eV less, so there this vacancy may turn into such a pair. Whether a charge more positive than −1 is stable isn't known, since that turns on an energy that this method can't give. The hybrid ran only on its structures, so a level beside a charge of +1, −1 and −2 isn't settled here either.", "As the Fermi level rises through the gap, the defect's charge seems to go from +2 to +1, then 0, then −2. (+2/+1) isn't settled, and came out 0.06 eV above the valence-band top and 1.59 eV below the conduction-band bottom. (+1/0) isn't settled, and came out 0.23 eV above the valence-band top and 1.42 eV below the conduction-band bottom. (0/−2) isn't settled: at a charge of −1, the search for a trapped hole found only one that has at most a quarter of its orbital on any one atom, and whose depth this method can't give. Such a carrier can still be a small polaron that one atom shares with its neighbours. By r²SCAN or r²SCAN+rVV10, with the self-interaction taken out, most that we examined had over two thirds of their orbital on seven atoms. Whatever that state's energy, the charges 0 and −2 cross 0.43 eV above the valence-band top and 1.22 eV below the conduction-band bottom. The charge of 0 may not be stable at all, since the state at a charge of −1 may lie lower.", "Counting from the valence-band top, the study from r²SCAN's energies, in the same gap, has (+1/−2) unsettled at 0.40 eV. Not all of that study's levels are settled.", "At a charge of −2, its 4 nearest S (at first 2.54 to 2.61 Å away) move by up to 0.3 Å inwards. At a charge of 0, one S atom nearby moves 1.1 Å towards the site, and then has 1 S at 2.12 Å, 1 Si at 2.28 Å and 1 Ag at 2.58 Å, while one other S atom moves 1.0 Å towards the site. At a charge of +1, with one unpaired electron and 66% of the atoms' spin on one Ag and four S, one Ag atom nearby moves 2.2 Å towards the site, and then has 5 S at 2.52 to 2.81 Å and 1 Si at 2.94 Å, and two S have formed a bond of 2.11 Å. At a charge of +2, one S atom nearby moves 2.6 Å, into the empty site, and then has 2 S at 2.03 to 2.13 Å.", "At a charge of 0 at least one starting structure didn't settle, or rearranged the whole cell, and is left out. At a charge of 0 or above, the vacancy's holes can bond the anions around it in many ways. So further starting structures brought those anions together, or moved one towards the empty site. The most promising new structures, if any, were also relaxed in r²SCAN, and count where it finds them clearly lower. A still lower one isn't ruled out. That near the valence-band top, and at so high a charge, (+2/+1) may not lie in the gap at all, given the error of the correction for the cell's size."], "on_the_method": {"known_error": "This sort of defect wasn't checked systematically, but donors' levels deeper than 0.1 eV were 0.3 eV from measured ones on average, and anion vacancies' 0.5 eV."}}, "run_times": {"this_property": ["Our DFT code, r²SCAN single point (16 atoms, 36 k-points): 14 s on 4 vCPUs (AMD EPYC).", "Our DFT code, HSE06 single point (16 atoms, 54 k-points): 2.8 min on 16 vCPUs (AMD EPYC).", "Our DFT code, r²SCAN single point with band energies (16 atoms, 54 k-points, bands at 4 k-points): 20 s on 4 vCPUs (AMD EPYC).", "Our DFT code, r²SCAN DFPT Γ-point phonons, permittivity and Born charges with their ground state (16 atoms, 72 k-points, 294-point k-mesh for the density and further k-points of its own for the field's response): 4.0 min on 16 vCPUs (AMD EPYC).", "Our DFT code, r²SCAN DFPT Γ-point phonons with their ground state (16 atoms, 250 k-points): 3.8 min on 16 vCPUs (AMD EPYC).", "pydefect, finite-size charge corrections, 28 runs: 2 to 4 s each on 4 vCPUs, summing to 67 s.", "Its runs, timed or not, include those on the perfect crystal, and the semilocal search for the defect's structures."]}}